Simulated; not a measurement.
{"formula": "Y3CuGeSe7", "space_group": "P6_3", "property": "band gap's change with temperature", "method": {"name": "the non-adiabatic theory of Allen, Heine and Cardona, with r²SCAN's electrons and harmonic phonons from displaced atoms in a supercell, and a learned potential's thermal expansion", "program": "VASP 6.6.1, with our DFT code for the Born charges, the electronic permittivity and the expansion's effect on the gap; UPET 0.3.1 for the learned potentials; phonopy 4.13.0 to test the phonons; and our own scripts for the force constants, the longest polar waves, Fröhlich's estimate and the expansion", "known_error": "In our tests on tetrahedral group IV, III–V and II–VI semiconductors, 12 slopes near 300 K were typically 12% off measurement, mostly too gentle, and 15 zero-point shifts 40% off (most against the values in Miglio et al., arXiv:2011.12765), mostly too large in size, but other crystals may err far more: in LiH the method missed nearly all of the gap's measured fall from 0 to 300 K."}, "notes": ["Each shift, and each change of the cell, is from the static crystal, whose atoms are at rest. A band edge's shift is positive upward in energy. The edges' wave vectors are the ground state's, and a real or warm crystal may order its valleys otherwise. Excitons, spin–orbit coupling and the phonons' anharmonicity are left out.", "The thermal expansion is by the quasi-harmonic approximation to first order, in the learned potential PET-OMAD, on a structure that the potential relaxed and DFT didn't. Its strains are put on the cell that is given, and DFT gives their effect on the gap.", "Such potentials' expansions are typically 10 to 20% off measurement, and sometimes far more, and they often err on which axis expands more.", "The phonons were calculated in one supercell, of 48 atoms and with one wave vector for its electrons, and interpolated to a mesh of 8×8×12, with a correction for longer polar waves.", "A broadening of the levels by 20 meV leaves the polar phonons' part of the slope unsure by about 20%, and usually too steep.", "The interpolation has the atoms' dipoles but not their quadrupoles, which overstates the piezoelectric coupling to sound, and can steepen the gap's fall by a few hundredths of a meV/K.", "The real gap of some compounds of Cu widens with warming. If this is such a crystal, even the slope's sign may be wrong. After our tests, and with our DFT code, this method gave PbTe +0.03 meV/K in all and −0.08 at a fixed lattice, against a measured +0.3 to +0.5 (quoted in arXiv:1809.02643).", "Fröhlich's binding, αħω, is what the field of the polar phonons alone would give a carrier at its band edge, and is only for comparison. Its mass is the square of the mean of √m over directions and over the edge's bands, a polar phonon's energy from the edge.", "A band edge's k is in the reciprocal vectors of the cell that is given.", "The gap at 300 K is the ground state's gap plus the shift, so it has that gap's error.", "The remaining notes are on the crystal's structure and ground state.", "r²SCAN puts Cu's and Ag's filled d levels too high, so such a compound's gap is typically 0.6 to 1.1 eV too narrow, and can close."], "caution": "Some of these results are doubtful; see the notes after them.", "values": {"slope_at_300_K_meV_per_K": -0.68, "zero_point_shift_meV": -104, "shift_at_300_K_meV": -249, "change_from_0_to_300_K_meV": -145, "band_gap_at_300_K_in_r²SCAN_eV": 1.23, "by_vibrations_at_a_fixed_lattice": {"slope_at_300_K_meV_per_K": -0.62, "zero_point_shift_meV": -102, "shift_at_300_K_meV": -233}, "by_thermal_expansion": {"slope_at_300_K_meV_per_K": -0.06, "zero_point_shift_meV": -2, "shift_at_300_K_meV": -16}, "valence_edge_at_a_fixed_lattice": {"at": "a point near k = (0, 0, 0.29)", "slope_at_300_K_meV_per_K": 0.23, "zero_point_shift_meV": 42, "shift_at_300_K_meV": 89}, "conduction_edge_at_a_fixed_lattice": {"at": "a point near k = (0, 0, 0.34)", "slope_at_300_K_meV_per_K": -0.4, "zero_point_shift_meV": -60, "shift_at_300_K_meV": -143}, "frohlich_coupling": {"hole": 1.3, "electron": 0.95}, "frohlich_binding_meV": {"hole": 32, "electron": 24}, "frohlich_mass_m_e": {"hole": 0.89, "electron": 0.48}, "mean_electronic_permittivity": 8.4, "mean_static_permittivity": 16.4, "mean_polar_phonon_meV": 25, "mean_phonon_meV": 18, "rms_displacement_along_one_axis_pm": {"Cu": {"0 K": 5.2, "300 K": 12.4}, "Ge": {"0 K": 4.0, "300 K": 8.8}, "Se": {"0 K": 4.3, "300 K": 9.5}, "Y": {"0 K": 4.3, "300 K": 10.2}}, "volume_change_in_a_learned_potential_percent": {"0 K": 0.38, "300 K": 1.18}, "axes_change_at_300_K_in_a_learned_potential_percent": {"a": 0.16, "c": 0.86}}, "structure": {"cell": {"a": 10.267, "c": 6.18}, "sites": [["Y", "6c", 0.1406, 0.3573, 0], ["Cu", "2a", 0, 0, 0.4282], ["Ge", "2b", "1/3", "2/3", 0.5832], ["Se", "2b", "1/3", "2/3", 0.2038], ["Se", "6c", 0.0938, 0.5724, 0.7456], ["Se", "6c", 0.1064, 0.2615, 0.4491]], "relaxed_in": "r²SCAN", "starting_structure": "a calculated one from the Materials Project"}, "ground_state": {"method": "r²SCAN", "program": "our DFT code", "energy_above_hull_meV_per_atom": 9, "band_gap_eV": 1.48, "magnetic_order": "none"}, "notes_on_the_results": {"notes": ["A second learned potential, PET-MAD, gives its own expansion, likewise of a structure that it relaxed, which moves the gap by +6 meV at 0 K and −4 meV at 300 K, with a slope of −0.025 meV/K.", "Halving that mesh moves the shifts at 0 and 300 K by 19 and 3 meV, and the slope by 0.11 meV/K, so they are rough.", "The valence edge's shift was taken 0.05 Å⁻¹ from it, at the nearest point that the sums' meshes hold, which makes it less sure.", "In VASP's runs for the vibrations, the gap between the wave vectors of the ground state's edges is 1.47 eV before any shift."]}, "run_times": {"this_property": ["Our DFT code, r²SCAN single point (24 atoms, 45 k-points): 31 s on 4 vCPUs (AMD EPYC).", "Our DFT code, r²SCAN single point, 7 runs (24 atoms, 96 k-points): 13 to 22 s each on 16 vCPUs (AMD EPYC), summing to 2.0 min.", "Our DFT code, r²SCAN DFPT permittivity and Born charges with their ground state (24 atoms, 45 k-points, further k-points of its own for the field's response): 85 s on 16 vCPUs (AMD EPYC).", "The learned potential PET-OMAD, relaxation, and quasi-harmonic phonons in supercells (24-atom unit cell): 4.4 min on 4 vCPUs (AMD EPYC).", "Our DFT code, r²SCAN single point with band energies, 7 runs (24 atoms, 36 k-points, bands at 34 k-points): 18 to 77 s each on 16 vCPUs (AMD EPYC), summing to 3.7 min.", "Our DFT code, r²SCAN single point with band energies, 2 runs (24 atoms, 36 k-points, bands at 1 k-point): 38 to 40 s each on 4 vCPUs (AMD EPYC).", "The learned potential PET-MAD, relaxation, and quasi-harmonic phonons in supercells (24-atom unit cell): 3.8 min on 4 vCPUs (Intel Xeon)."]}}